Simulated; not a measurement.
{"formula": "Rb6TcF12", "space_group": "P-1", "property": "band gap", "method": {"name": "HSE06, without phonons or spin–orbit coupling", "program": "dft", "known_error": "In our tests HSE06 and r²SCAN disagreed on which magnets are half-metals, as on Co₂MnSi and Co₂FeSi, and we have no test of one spin's gap against measurement."}, "notes": ["HSE06 exaggerates a metal's splitting of the spins, and can make a half-metal of one that really has no such gap, or no moments.", "The calculation keeps the crystal's symmetry, so it could miss a gap that needs orbitals or charges to order, or atoms to pair.", "Spin–orbit coupling, which is left out, can open a gap in a partly filled 4d or 5d shell.", "The remaining notes are on the crystal's structure and ground state.", "Without a U, r²SCAN can turn an insulating oxide or halide with moments into a metal.", "r²SCAN can give a metal moments that are too large, or that the real one lacks, and can choose the wrong order."], "caution": "The crystal's structure or ground state is in some doubt; see the notes after the results.", "values": {"band_gap_eV": 0.0, "gap_of_one_spin_eV": 2.18}, "structure": {"cell": {"a": 7.816, "b": 7.877, "c": 7.921, "alpha": 99.85, "beta": 100.27, "gamma": 99.94}, "sites": [["Rb", "2i", 0.1457, 0.3308, 0.5873], ["Rb", "2i", 0.3333, 0.6061, 0.1467], ["Rb", "2i", 0.4197, 0.8476, 0.6711], ["Tc", "1a", 0, 0, 0], ["F", "2i", 0.0154, 0.9229, 0.7685], ["F", "2i", 0.085, 0.2314, 0.9841], ["F", "2i", 0.1732, 0.6016, 0.414], ["F", "2i", 0.2365, 0.9682, 0.0745], ["F", "2i", 0.3996, 0.5775, 0.8278], ["F", "2i", 0.4067, 0.1612, 0.6007]], "relaxed_in": "r²SCAN", "starting_structure": "a calculated one from the Alexandria database"}, "ground_state": {"method": "r²SCAN", "program": "dft", "energy_above_hull_meV_per_atom": 102, "band_gap_eV": 0.0, "magnetic_order": "ferromagnetic", "kind_of_order_is_decided_in_this_method": false}, "notes_on_the_results": {"notes": ["The bands touch, cross or nearly do, so any gap is under 0.05 eV.", "The band edges aren't followed once the gap has closed, so how far the bands overlap or have crossed is unknown.", "It is a half-metal in HSE06: the majority spin has a gap of 2.18 eV, with the Fermi level about 0.8 eV above the gap's lower edge.", "In r²SCAN it is a half-metal too.", "The remaining notes are on the crystal's structure and ground state.", "The crystal's relaxation began in space group R-3 with 19 atoms in the primitive cell, and didn't keep that symmetry.", "The magnetic order is undecided, since the lowest states are too close to rank with confidence.", "The ground state's Fermi level lies less than 0.1 eV below a gap of about 0.4 eV, with 1 hole between them for every 19 atoms."]}, "run_times": {"this_property": ["HSE06 single point with band energies, 2 runs (19 atoms, 36 k-points, bands at 13 k-points, spin-polarised): 93 s to 2.3 min each on 32 vCPUs (Intel Xeon).", "PBEsol+U single point, 5 runs (19 atoms, 8 k-points, spin-polarised): 22 to 40 s each on 4 vCPUs (Intel Xeon), summing to 2.8 min.", "PBEsol+U search for the lowest filling of the orbitals (19 atoms, 8 k-points, spin-polarised, light settings): 5.2 min on 4 vCPUs (Intel Xeon).", "Together these used 2.6 vCPU-hours."]}}